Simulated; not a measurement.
{"formula": "Y2CoNi2", "space_group": "Immm", "property": "magnetocrystalline anisotropy and orbital moments", "method": {"name": "r²SCAN with spin–orbit coupling, in the projected form, by second variation, summed by tetrahedra", "program": "dft", "known_error": "On 20 ferromagnetic metals in our tests, given their measured structures and orders, it had the measured easy direction for 16 and the anisotropy constant within a factor of two for 10, but another order can reverse its sign. r²SCAN has no unique form for spins that can tilt. On 60 random magnets with small cells, in the DFT code but with smearing, older PAW data and coarser k-meshes, the spin–orbit part in its multicollinear form, which we trust less, differed from the projected form's by a median of 21%, and had the other sign for 6. In the projected form, second variation came within 10% of self-consistent runs for 56 of the 58 of those that had both."}, "notes": ["The anisotropy is for 0 K, and includes the dipolar energy. We haven't tested the orbital moments against measurements.", "The remaining notes are on the crystal's structure and ground state.", "r²SCAN puts the magnetic metals Cr, Fe and Co too low in energy beside many of their compounds, so one that has been made can seem unstable, most of all where that element is among its competing phases.", "r²SCAN can give a metal moments that are too large, or that the real one lacks, and can choose the wrong order."], "caution": "Some of these results are doubtful; see the notes after them.", "structure": {"cell": {"a": 4.103, "b": 5.092, "c": 8.523}, "sites": [["Y", "4i", 0, 0, 0.3072], ["Co", "2b", 0, 0.5, 0.5], ["Ni", "4g", 0, 0.2465, 0]], "relaxed_in": "r²SCAN", "starting_structure": "a calculated one from the Alexandria database"}, "values": {"anisotropy_constant_MJ_per_m3": 0.057, "anisotropy_energy_meV_per_magnetic_atom": 0.032, "easy_axis": "c", "hard_axis": "b", "direction_is_clear_of_the_k_point_error": true, "orbital_moments_μB": {"spins along c": {"Y": -0.002, "Co": 0.079, "Ni": 0.033}, "spins along a": {"Y": -0.004, "Co": 0.083, "Ni": 0.023}}}, "ground_state": {"method": "r²SCAN", "program": "dft", "energy_above_hull_meV_per_atom": 46, "magnetic_order": "antiferromagnetic"}, "notes_on_the_results": {"notes": ["In the calculated order, spins are parallel out to 5.09 Å, and opposed in all of the Co–Co pairs at 5.37 Å and in none at 6.54 Å. The real crystal's pattern can be another.", "Spin–orbit coupling is added to the collinear state by second variation. In r²SCAN the spin moments within atomic spheres are Y ±0.08, Co ±1.87, Ni ±0.38 μB. The magnetic atoms are taken to be those of Co.", "The easiest direction is c. Spins along a cost 0.0318 meV per magnetic atom more, and along b, the hardest, 0.0494. The barrier between the first two is K = 0.057 MJ/m³, to within about 0.020 from the k-points and how they are summed.", "In meV per magnetic atom, the energy along a less that along c is made of +0.043 from spin–orbit coupling in second variation with smearing, +0.022 from removing the smearing and −0.034 from the dipolar fields between the atoms (without a sample's shape). Half the change in each element's spin–orbit energy is Y −0.037, Co −0.115, Ni +0.193. That splits what two elements cause together equally between them, and would add up to the first part if second order were exact. The shares leave out what removing the smearing adds, so they are at best a rough guide to which element causes the anisotropy.", "Orbital moments are means over a site's atoms, projected on orthogonalised (Löwdin) atomic orbitals, in second variation, and positive where parallel to the atom's spin.", "The elements' parts nearly cancel, so second variation may be far off a self-consistent result.", "The dipolar part is summed over the spin density of the run without spin–orbit coupling. It leaves out each atom's field on itself, taking an atom to be all the points that lie nearest to it. With touching spheres as the atoms, it would be −0.036 meV per magnetic atom, in place of −0.034.", "In its projected form, r²SCAN sees the spin density only along the direction that is being tested, so a tilt of the spins away from that direction has no exchange field.", "The finest k-mesh has 2,048 points. The directions' energies are summed on it by tetrahedra, which have no smearing but converge more slowly with the k-mesh. The density, the spin and orbital moments and the elements' shares have a Gaussian smearing of 0.1 eV. The PAW data and the cutoff, of 561 eV, are the defaults of the DFT code."]}, "run_times": {"this_property": ["r²SCAN single point (10 atoms, 256 k-points, spin-polarised): 18 s on 8 vCPUs (Intel Xeon).", "NumPy and SciPy, dipolar sum over the spin density: 3 s on 8 vCPUs (Intel Xeon).", "r²SCAN single point with force-theorem magnetic anisotropy, continued from the converged state (10 atoms, 256 k-points, 2,048-point k-mesh for the non-self-consistent bands, spin-polarised): 3.1 min on 8 vCPUs (Intel Xeon).", "Together these used 28 vCPU-minutes."]}}